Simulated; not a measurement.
{"formula": "K3TaPo4", "space_group": "I-43m", "property": "refractive index and optical absorption", "method": {"name": "r²SCAN+rVV10 by independent particles, moved to HSE06's gap, without excitons, local fields, phonons or spin–orbit coupling", "program": "dft", "known_error": "In our tests on 54 crystals with direct gaps over 1.2 eV, it missed the refractive index measured below the gap by 3% on average, while Abbe numbers were about a quarter too high, and absorption near the edge was often only half the measured."}, "notes": ["The onsets share the error of HSE06's gap. We have no test against measurement on compounds of Po or At, and in our tests on 56 of Tl, Pb or Bi, HSE06 without spin–orbit coupling missed the measured gap by 0.5 eV on average, and was usually too wide.", "The remaining notes are on the crystal's structure and ground state.", "One compound that might be among its lowest competing phases, Ta₂₁Po₁₃ (structure by analogy, space group P6mm, with 136 atoms in its primitive cell), went uncalculated, so the energy above the hull may be too low.", "Nearly all the compounds of Po from which the hull is built are copies of like elements' compounds, so a missing competing phase is likelier than usual.", "The ground state's two gaps alone don't show whether spin–orbit coupling has inverted the bands.", "Without spin–orbit coupling, the gap in r²SCAN+rVV10 of a compound of Pb, Bi or Po can be far wider than the real one, as it is in PbTe and Bi₂Te₃.", "With spin–orbit coupling a gap in r²SCAN+rVV10 is usually too narrow, unless the bands are inverted, so it needn't be nearer the real one than the gap without."], "caution": "Some of these results are doubtful; see the notes after them.", "values": {"refractive_index_at_long_wavelengths": 2.59, "electronic_permittivity": 6.72, "refractive_index_at_589_nm": 3.08, "abbe_number": null, "onset_of_direct_absorption_at_1_per_μm_eV": 1.55, "onset_above_band_gap_eV": 0.0, "onset_of_direct_absorption_at_10_per_μm_eV": 2.04, "direct_absorption_at_589_nm_per_μm": 11, "efficiency_of_an_ideal_solar_cell_0.5_μm_thick_by_direct_absorption_percent": 31.1}, "structure": {"cell": {"a": 8.615}, "sites": [["K", "6b", 0, 0.5, 0.5], ["Ta", "2a", 0, 0, 0], ["Po", "8c", 0.1819, 0.1819, 0.1819]], "relaxed_in": "r²SCAN+rVV10", "starting_structure": "a guess, made by putting other elements into another crystal's structure, with its cell estimated from like compounds, by learned potentials and a fit to DFT's volumes"}, "ground_state": {"method": "r²SCAN+rVV10", "program": "dft", "energy_above_hull_meV_per_atom": 19, "magnetic_order": "none"}, "notes_on_the_results": {"notes": ["Every transition is moved up by 0.36 eV, which makes the least direct gap 1.54 eV, as in HSE06. That is also its band gap.", "The transition across r²SCAN+rVV10's least direct gap, at H, is allowed: its Kane energy 2|p|²/m is 1.19 eV, as a mean over polarisations. Several states lie at each end, and the Kane energy is summed over those at one end.", "Up to 9 eV, the mean ε₂, smoothed by 0.1 eV, has peaks of 5.3 at 2.4 eV, 8.2 at 3.2 eV, 9.5 at 4.0 eV and 9.0 at 5.9 eV.", "Light of 589 nm lies above the direct gap, so the index there is the real part of a complex one, which we haven't tested and which can change fast with the wavelength. The index doesn't rise from 656 nm to 486, where it is 3.07 and 2.75, so it has no Abbe number.", "Sunlight (AM1.5G) offers 27.5 mA/cm² above the band gap of 1.54 eV, of which a film 500 nm thick on a mirror, with no reflection at its front, absorbs 27.1. With only the radiative loss of a perfect absorber with that gap, a film's efficiency would be 31.1%.", "Spin–orbit coupling, which is left out, narrows the least direct gap by 0.52 eV, and may move the onsets by as much. A solar cell's efficiency could be far from this one."]}, "run_times": {"this_property": ["HSE06 single point (8 atoms, 4×4×4 k-mesh): 28 s on 16 vCPUs (AMD EPYC).", "r²SCAN+rVV10 single point with independent-particle optics, 2 runs (8 atoms, 4×4×4 k-mesh): 31 s (1 k-point for the optics, 20 empty bands) and 5.1 min (59 empty bands, k·p interpolation between the k-points) on 4 vCPUs (Intel Xeon).", "Together these used 30 vCPU-minutes."]}}